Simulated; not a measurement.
{"formula": "LiInSn", "space_group": "F-43m", "property": "optical response and colour of a metal", "method": {"name": "r²SCAN", "program": "dft", "known_error": "In our tests on 21 metals, its reflectance near 633 nm missed the measured one by 4 percentage points in the median, but by 19 to 28 in copper, TiN and AuAl₂, and in an earlier test by 38 in VN."}, "notes": ["The spectrum is that of independent particles, without local fields or spin–orbit coupling. The free electrons' damping isn't calculated, but taken as 0.1 eV. The transitions between bands are smeared by 0.1 eV, and their lifetimes, which would smooth peaks and dips, are left out.", "A reflectance is a flat surface's at normal incidence, and the colour is that of its mirror reflection in daylight. They and ε are means over polarisations. The film is free-standing and has that mean ε, and the sunlight is AM1.5G. The sphere is far smaller than the wavelength, and a value for a range is a mean over photon energy. The dip is the lowest clear local minimum from 390 to 750 nm, and its place is only rough.", "The remaining notes are on the crystal's structure and ground state.", "A real form can lie above another if it is made at high pressure or temperature. DFT can also misrank two forms, as r²SCAN puts rutile above anatase, and hcp Co above bcc."], "caution": "Some of these results are doubtful; see the notes after them.", "values": {"unscreened_plasma_energy_of_free_electrons_eV": null, "lowest_plasmon_eV": null, "interband_onset_eV": null, "reflectance_percent": {"450 nm": 54, "550 nm": 50, "633 nm": 49, "650 nm": 49}, "permittivity_at_633_nm": {"ε1": 12, "ε2": 21}, "dip_in_reflectance": {"wavelength_nm": 620, "reflectance_percent": 49}, "interband_ε2": {"0.5 eV": 4.6, "0.75 eV": 13, "1 eV": 27, "1.25 eV": 27, "1.5 eV": 22, "2 eV": 21, "3 eV": 34, "5 eV": 4.2}, "colour_CIELAB": {"L*": 76, "a*": 2, "b*": -5, "C*": 5}, "sunlight_absorbed_by_an_opaque_piece_percent": 47, "daylight_through_a_10_nm_film_percent": 20, "absorption_of_a_small_sphere_in_water_um2_per_um3": {"400 to 700 nm": 8.0, "700 to 1350 nm": 3.5}, "mean_interband_ε2_from_800_to_2500_nm": 20}, "structure": {"cell": {"a": 6.713}, "sites": [["Li", "4a", 0, 0, 0], ["In", "4c", 0.25, 0.25, 0.25], ["Sn", "4b", 0.5, 0.5, 0.5]], "relaxed_in": "r²SCAN", "starting_structure": "a measured one from the Crystallography Open Database"}, "ground_state": {"method": "r²SCAN", "program": "dft", "energy_above_hull_meV_per_atom": 36, "magnetic_order": "none"}, "notes_on_the_results": {"notes": ["In this method it is a semimetal, whose few free carriers depend on how the Fermi level is smeared. Their plasma energy comes out about 1.2 eV, which is too rough to count as a value, and the plasmon gets none either.", "Up to 8 eV, the mean ε₂ of the transitions between bands has local peaks of 29 at 1.2 eV and 34 at 3.0 eV. It is already over 1 at 0.3 eV, the lowest energy that is looked at, so no onset is given.", "The absorption of a small sphere of it in water has no strong, clear peak between 0.5 and 5 eV, but rises to 90 μm² per μm³ by 5 eV. The sphere's plasmon needs ε₁ near −3.5 and a small ε₂.", "The remaining notes are on the crystal's structure and ground state.", "The crystal lies 36 meV per atom above another structure of this formula, one from the Materials Project in space group F-43m too but with its atoms arranged differently.", "The ground state's bands, in r²SCAN, touch or overlap only slightly, and that functional can close a real gap."]}, "run_times": {"this_property": ["r²SCAN single point with independent-particle optics (3 atoms, 9×9×9 k-mesh, 22 empty bands): 21 s on 4 vCPUs (AMD EPYC)."]}}